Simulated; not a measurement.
{"formula": "La3Os", "space_group": "Pnma", "property": "surface energy and work function", "of": {"face": "(0 0 1)", "termination": "Os, with La at 0.61 Å beneath it as cut"}, "method": {"name": "r²SCAN on a slab", "program": "dft", "known_error": "In our r²SCAN tests, work functions were 0.2 eV too low on average and up to 0.7 (37 faces of 16 crystals), and five elements' mean surface energies within 21% of measurement; compounds' are untested."}, "notes": ["The surface stress is rough: in our test on one face of a metal, it went from 0.8 to 1.9 N/m with the mesh and the thickness.", "The cut breaks 13.6 La–La (3.63 to 3.89 Å) and 10.9 La–Os (2.70 to 3.54 Å) bonds per nm², for the two new faces together.", "The slab is bare and stoichiometric. A learned potential (PET-OMat) chose its cut and starting positions, from which r²SCAN relaxed it. A reconstruction may have been missed, and no other thickness was tried.", "The values leave out spin–orbit coupling."], "structure": {"cell": {"a": 7.384, "b": 9.979, "c": 6.811}, "sites": [["La", "4c", 0.0674, 0.25, 0.1385], ["La", "8d", 0.1628, 0.0683, 0.6728], ["Os", "4c", 0.389, 0.25, 0.9511]], "relaxed_in": "r²SCAN", "starting_structure": "a calculated one from the Materials Project", "slab": {"atoms": 32, "thickness_A": 13.6, "surface_cell": {"a": 7.38, "b": 9.98, "gamma": 90.0}}}, "values": {"surface_energy_J_per_m2": 0.86, "work_function_eV": 2.97, "tensile_surface_stress_averaged_over_directions_N_per_m": -0.2, "outer_atoms_move_out_from_slab_middle_A": {"Os": -0.59}}, "ground_state": {"method": "r²SCAN", "program": "dft", "energy_above_hull_meV_per_atom": 22, "magnetic_order": "none"}, "run_times": {"this_property": ["The learned potential PET-OMat, first guess at the structure, which DFT may not use (16 atoms): 6 s on 4 vCPUs (AMD EPYC).", "The learned potential PET-OMat, screening and relaxations of candidate slabs, 3 runs (at most 112 atoms): from 50 s (1 face) to 4.1 min (14 faces) on 16 vCPUs (AMD EPYC), summing to 6.2 min.", "r²SCAN relaxation in a fixed cell, 3 runs (32 atoms, cell with vacuum): from 91 s (30 k-points, 8 steps) to 2.8 min (20 k-points, 8 steps) on 16 vCPUs, summing to 6.5 min.", "r²SCAN single point, 6 runs: from 56 s (16 atoms, 432 k-points) to 2.2 min (32 atoms, 48 k-points, cell with vacuum) on 16 vCPUs, summing to 8.7 min.", "Together these used 5.7 vCPU-hours.", "These runs were for 3 cuts of its faces together."]}}